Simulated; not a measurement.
{"formula": "Sr8PdZn2", "space_group": "C2/m", "property": "Bader charges", "method": {"name": "r²SCAN+rVV10, with Bader's analysis of the density", "program": "our DFT code", "known_error": "In our tests on over 100 crystals, our DFT code's and VASP's mean charges of an element differed by 0.01 e in the median, and by about 0.3 e at most, in perchlorates, where our DFT code's match a calculation with all the electrons."}, "notes": ["Sites are numbered by element in the order of the structure's list, and are given only where an element's atoms differ by 0.05 e or more.", "A Bader charge is not an oxidation state: in a salt it's usually smaller, and in an alloy it also counts how the atoms share the space.", "Our own script averages the atoms' charges, and gives any maximum of the density on a bond between two like atoms of a non-metal or metalloid to those atoms.", "Electrons between the atoms, as in an electride, count as an atom's unless the density has a maximum there."], "caution": "The crystal's structure or ground state is in some doubt; see the notes after the results.", "structure": {"cell": {"a": 14.779, "b": 8.118, "c": 8.101, "beta": 92.51}, "sites": [["Sr", "4i", 0.1979, 0, 0.119], ["Sr", "4i", 0.2938, 0, 0.6136], ["Sr", "8j", 0.0429, 0.2514, 0.752], ["Pd", "2a", 0, 0, 0], ["Zn", "4i", 0.087, 0, 0.4571]], "relaxed_in": "r²SCAN+rVV10", "starting_structure": "a calculated one from the Alexandria database"}, "values": {"mean_charges_e": {"Sr": 0.74, "Pd": -2.3, "Zn": -1.8}, "charges_of_unlike_sites_e": {"Sr1": 0.75, "Sr2": 0.78, "Sr3": 0.7}, "mean_basin_volumes_Å3": {"Sr": 40.9, "Pd": 53.1, "Zn": 52.7}}, "ground_state": {"method": "r²SCAN+rVV10", "program": "our DFT code", "energy_above_hull_meV_per_atom": 84, "magnetic_order": "none", "kind_of_order_is_decided_in_this_method": false}, "notes_on_the_results": {"notes": ["The remaining notes are on the crystal's structure and ground state.", "A rougher run with a net moment of 1 μB held in the primitive cell lay 6.8 meV per atom lower, so a state with moments probably lies lower."]}, "run_times": {"this_property": ["Our DFT code, r²SCAN+rVV10 single point with Bader charges (11 atoms, 200 k-points): 25 s on 16 vCPUs (AMD EPYC)."]}}